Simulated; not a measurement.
{"formula": "C11H12O5", "space_group": "Cc", "property": "Bader charges", "method": {"name": "r²SCAN+rVV10, with Bader's analysis of the density", "program": "our DFT code", "known_error": "In our tests on over 100 crystals, our DFT code's and VASP's mean charges of an element differed by 0.01 e in the median, and by about 0.3 e at most, in perchlorates, where our DFT code's match a calculation with all the electrons."}, "notes": ["Sites are numbered by element in the order of the structure's list, and are given only where an element's atoms differ by 0.05 e or more.", "A Bader charge is not an oxidation state: in a salt it's usually smaller, and in an alloy it also counts how the atoms share the space.", "Our own script averages the atoms' charges, and gives any maximum of the density on a bond between two like atoms of a non-metal or metalloid to those atoms.", "The remaining notes are on the crystal's structure and ground state.", "In a crystal of molecules, the gap in r²SCAN+rVV10 was typically 35 to 45% narrower than by G₀W₀ in our tests."], "values": {"mean_charges_e": {"C": 0.45, "H": 0.08, "O": -1.17}, "charges_of_unlike_sites_e": {"C1": 0.98, "C2": 1.6, "C3": -0.07, "C4": 0.38, "C5": 0.45, "C6": 0.01, "C7": 0.02, "C8": 1.68, "C9": 0.02, "C10": -0.09, "C11": -0.06, "H1": 0.13, "H2": 0.06, "H3": 0.08, "H4": 0.08, "H5": 0.07, "H6": 0.07, "H7": 0.07, "H8": 0.06, "H9": 0.07, "H10": 0.09, "H11": 0.11, "H12": 0.06, "O1": -1.15, "O2": -1.23, "O3": -1.22, "O4": -1.15, "O5": -1.11}, "mean_basin_volumes_Å3": {"C": 8.4, "H": 6.1, "O": 15.5}}, "structure": {"cell": {"a": 6.028, "b": 12.18, "c": 13.332, "beta": 92.59}, "sites": [["C", "4a", 0, 0.0033, 0], ["C", "4a", 0.0095, 0.1314, 0.3605], ["C", "4a", 0.0481, 0.2772, 0.624], ["C", "4a", 0.1295, 0.4305, 0.2356], ["C", "4a", 0.1464, 0.1519, 0.9211], ["C", "4a", 0.2501, 0.1346, 0.3719], ["C", "4a", 0.2546, 0.0057, 0.5162], ["C", "4a", 0.3233, 0.0322, 0.6249], ["C", "4a", 0.3358, 0.1159, 0.993], ["C", "4a", 0.3548, 0.1874, 0.0844], ["C", "4a", 0.3616, 0.081, 0.4452], ["H", "4a", 0.041, 0.4136, 0.9527], ["H", "4a", 0.0587, 0.2261, 0.6903], ["H", "4a", 0.0558, 0.3586, 0.2696], ["H", "4a", 0.0976, 0.5045, 0.2784], ["H", "4a", 0.1294, 0.2404, 0.9162], ["H", "4a", 0.1629, 0.1174, 0.8459], ["H", "4a", 0.2041, 0.2995, 0.5916], ["H", "4a", 0.1995, 0.2085, 0.1186], ["H", "4a", 0.3071, 0.4202, 0.2281], ["H", "4a", 0.3333, 0.1838, 0.3174], ["H", "4a", 0.4125, 0.489, 0.0683], ["H", "4a", 0.4957, 0.1123, 0.9576], ["O", "4a", 0.0382, 0.4434, 0.1339], ["O", "4a", 0.2011, 0.0263, 0.6941], ["O", "4a", 0.4012, 0.3185, 0.7966], ["O", "4a", 0.3985, 0.4267, 0.9286], ["O", "4a", 0.4519, 0.3906, 0.4663]], "relaxed_in": "r²SCAN+rVV10", "starting_structure": "a measured one from the Crystallography Open Database"}, "ground_state": {"method": "r²SCAN+rVV10", "program": "our DFT code", "energy_above_hull_meV_per_atom": 268, "magnetic_order": "none"}, "notes_on_the_results": {"notes": ["The remaining notes are on the crystal's structure and ground state.", "Its volume ends 6% smaller than in the measured structure from which it began. The calculation leaves out thermal and zero-point expansion."]}, "run_times": {"this_property": ["Our DFT code, r²SCAN+rVV10 single point with Bader charges (56 atoms, 80 k-points): 43 s on 16 vCPUs (Intel Xeon)."]}}